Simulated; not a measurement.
{"formula": "C11H9F2N3O2", "space_group": "P2_1", "property": "Bader charges", "method": {"name": "r²SCAN+rVV10, with Bader's analysis of the density", "program": "our DFT code", "known_error": "In our tests on over 100 crystals, our DFT code's and VASP's mean charges of an element differed by 0.01 e in the median, and by about 0.3 e at most, in perchlorates, where our DFT code's match a calculation with all the electrons."}, "notes": ["Sites are numbered by element in the order of the structure's list, and are given only where an element's atoms differ by 0.05 e or more.", "A Bader charge is not an oxidation state: in a salt it's usually smaller, and in an alloy it also counts how the atoms share the space.", "Our own script averages the atoms' charges, and gives any maximum of the density on a bond between two like atoms of a non-metal or metalloid to those atoms.", "The remaining notes are on the crystal's structure and ground state.", "In a crystal of molecules, the gap in r²SCAN+rVV10 was typically 35 to 45% narrower than by G₀W₀ in our tests."], "structure": {"cell": {"a": 8.331, "b": 5.188, "c": 11.984, "beta": 91.9}, "sites": [["C", "2a", 0.0249, -0.0023, 0.1136], ["C", "2a", 0.0357, 0.6965, 0.8222], ["C", "2a", 0.064, 0.3868, 0.2231], ["C", "2a", 0.1718, 0.8675, 0.4507], ["C", "2a", 0.188, 0.9956, 0.0963], ["C", "2a", 0.2259, 0.3739, 0.2025], ["C", "2a", 0.2938, 0.1811, 0.1389], ["C", "2a", 0.3008, 0.1922, 0.5566], ["C", "2a", 0.342, 0.2867, 0.6688], ["C", "2a", 0.4343, 0.5, 0.6961], ["C", "2a", 0.4692, 0.1732, 0.1168], ["H", "2a", 0.0159, 0.5424, 0.2717], ["H", "2a", 0.0518, 0.3496, 0.9228], ["H", "2a", 0.0867, 0.7141, 0.4667], ["H", "2a", 0.1201, 1.0096, 0.3928], ["H", "2a", 0.1629, 0.7089, 0.8079], ["H", "2a", 0.2808, 0.7865, 0.4175], ["H", "2a", 0.4931, 0.6422, 0.646], ["H", "2a", 0.4896, 0.105, 0.0327], ["H", "2a", 0.477, 0.8633, 0.873], ["O", "2a", 0.2074, 0.9829, 0.5582], ["O", "2a", 0.3474, 0.2935, 0.4721], ["N", "2a", 0.3009, 0.1667, 0.7647], ["N", "2a", 0.3629, 0.2933, 0.849], ["N", "2a", 0.4442, 0.4962, 0.8078], ["F", "2a", 0.2507, 0.8055, 0.0346], ["F", "2a", 0.3245, 0.5583, 0.2448]], "relaxed_in": "r²SCAN+rVV10", "starting_structure": "a measured one from the Crystallography Open Database"}, "values": {"mean_charges_e": {"C": 0.4, "H": 0.1, "O": -1.19, "N": -0.52, "F": -0.69}, "charges_of_unlike_sites_e": {"C1": 0.02, "C2": -0.01, "C3": 0.02, "C4": 0.41, "C5": 0.48, "C6": 0.48, "C7": 0.07, "C8": 1.66, "C9": 0.49, "C10": 0.44, "C11": 0.35, "H1": 0.09, "H2": 0.1, "H3": 0.05, "H4": 0.06, "H5": 0.09, "H6": 0.09, "H7": 0.21, "H8": 0.11, "H9": 0.11, "O1": -1.15, "O2": -1.23, "N1": -0.6, "N2": -0.1, "N3": -0.87}, "mean_basin_volumes_Å3": {"C": 9.4, "H": 6.0, "O": 16.8, "N": 12.2, "F": 14.5}}, "ground_state": {"method": "r²SCAN+rVV10", "program": "our DFT code", "energy_above_hull_meV_per_atom": 339, "magnetic_order": "none"}, "notes_on_the_results": {"notes": ["The remaining notes are on the crystal's structure and ground state.", "Its volume ends 7% smaller than in the measured structure from which it began. The calculation leaves out thermal and zero-point expansion."]}, "run_times": {"this_property": ["Our DFT code, r²SCAN+rVV10 single point with Bader charges (54 atoms, 80 k-points): 42 s on 16 vCPUs (AMD EPYC)."]}}